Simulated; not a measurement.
{"formula": "Co14NiGe", "space_group": "Amm2", "property": "relaxed structure and formation energy", "method": {"name": "r²SCAN", "program": "dft", "known_error": "On magnetic metals in our tests, it missed measured formation enthalpies by 0.08 eV per atom and volumes by 2% on average. Its competing phases and elements may have used any of our builds. Put on one zero, their energies agreed within 0.13 meV per atom in nine of ten, but about one magnetic run in fifty ended in another state."}, "notes": ["A learned potential took the relaxation's first steps, and DFT finished it. No distortion of lower symmetry was looked for, except any that an order of spins or orbitals brings, so the crystal may be unstable against one.", "The hull is built from a list of measured and predicted phases of these elements, in the same method. Most of those were relaxed by a learned potential and then loosely by DFT, which in a few left the potential's cell as it was.", "In our tests the cohesive energies of 22 transition metals missed by 0.4 eV per atom on average, and a compound carries its elements' errors in proportion.", "The states at the Fermi level are averaged over about 0.1 eV.", "A label such as Co1 counts that element's sites, in the structure's order.", "The formation energy is relative to ferromagnetic fcc Co (lower in r²SCAN than its usual form), ferromagnetic fcc Ni and diamond Ge.", "Our list of phases has no other structure of this formula, so none was compared.", "r²SCAN puts the magnetic metals Cr, Fe and Co too low in energy beside many of their compounds, so one that has been made can seem unstable, most of all where that element is among its competing phases. In our tests, the formation energies of CoSb, Co₂P, Zr₂Co, HfCo₂, FeGe, FeSi and Cr₃Si lay about 0.1 to 0.2 eV per atom above measured ones, but those of Pt's alloys with Cr or Fe (CrPt₃, FePt, FePt₃ and Fe₃Pt) lay about as far below.", "r²SCAN can give a metal moments that are too large, or that the real one lacks, and can choose the wrong order."], "structure": {"cell": {"a": 8.103, "b": 4.962, "c": 8.62}, "sites": [["Co", "2a", 0, 0, 0.0017], ["Co", "2a", 0, 0, 0.5], ["Co", "4c", 0.2432, 0, 0.1675], ["Co", "4c", 0.253, 0, 0.6682], ["Co", "4d", 0, 0.2494, 0.2506], ["Co", "4e", 0.5, 0.2484, 0.5827], ["Co", "8f", 0.2459, 0.2437, 0.9198], ["Ni", "2b", 0.5, 0, 0.8337], ["Ge", "2b", 0.5, 0, 0.3321]], "relaxed_in": "r²SCAN", "before_relaxation": {"source": "a calculated one from the Alexandria database", "space_group": "Amm2", "cell": {"a": 8.125, "b": 5.015, "c": 8.665}, "sites": [["Co", "2a", 0, 0, 0], ["Co", "2a", 0, 0, 0.4987], ["Co", "4c", 0.2466, 0, 0.1648], ["Co", "4c", 0.2483, 0, 0.6673], ["Co", "4d", 0, 0.2482, 0.2495], ["Co", "4e", 0.5, 0.2472, 0.5836], ["Co", "8f", 0.2451, 0.2455, 0.9186], ["Ni", "2b", 0.5, 0, 0.8329], ["Ge", "2b", 0.5, 0, 0.3334]]}}, "values": {"formation_energy_eV_per_atom": 0.018, "energy_above_hull_meV_per_atom": 51, "cohesive_energy_eV_per_atom": 4.65, "band_gap_eV": 0.0, "states_at_fermi_level_per_eV_per_atom": 0.66, "unenhanced_sommerfeld_coefficient_mJ_per_K2_per_mol_of_atoms": 1.55, "density_g_per_cm3": 9.16, "volume_Å3_per_atom": 10.83, "magnetic_order": "ferromagnetic", "kind_of_order_is_decided_in_this_method": true, "net_moment_μB_per_formula_unit": 24.86, "dimensions_of_bonding": 3, "is_polar": true, "nearest_neighbours_Å": {"Co–Co": 2.42, "Co–Ni": 2.46, "Ni–Ge": 2.48}, "neighbours": {"Co1, Co2 and Co5": "12 Co at 2.43 to 2.51 Å [anticuboctahedron]", "Co3": "11 Co at 2.43 to 2.53 Å and 1 Ge at 2.52 Å [cuboctahedron]", "Co4": "1 Ni at 2.46 Å and 11 Co at 2.46 to 2.51 Å [cuboctahedron]", "Co6": "8 Co at 2.46 to 2.53 Å, 2 Ni at 2.48 and 2.49 Å and 2 Ge at 2.49 Å [anticuboctahedron]", "Co7": "10 Co at 2.42 to 2.54 Å, 1 Ni at 2.50 Å and 1 Ge at 2.54 Å [cuboctahedron]", "Ni": "10 Co at 2.46 to 2.50 Å and 2 Ge at 2.48 Å [anticuboctahedron]", "Ge": "2 Ni at 2.48 Å and 10 Co (4 at 2.49, 2 at 2.52 and 4 at 2.54 Å) [anticuboctahedron]"}, "lowest_mixture_of_other_formulas": [{"formula": "Co", "share_of_atoms": 0.875}, {"formula": "NiGe", "space_group": "Pnma", "share_of_atoms": 0.125, "formation_energy_eV_per_atom": -0.263, "structure_is_from": "the Materials Project"}], "energy_above_that_mixture_meV_per_atom": 51}, "notes_on_the_results": {"notes": ["The relaxed crystal is itself among the listed phases, one from Alexandria."]}, "run_times": {"relaxation_and_ground_state": ["The learned potential PET-OMat, first guess at the structure, which DFT may not use (16 atoms): 10 s on 4 vCPUs (AMD EPYC).", "r²SCAN single point, 2 runs (16 atoms): 36 s (256 k-points, light settings) and 42 s (75 k-points, spin-polarised) on 4 vCPUs (Intel Xeon).", "r²SCAN single point, 50 runs (spin-polarised): from 15 s to 3.7 min (both of those: 16 atoms, 256 k-points, light settings) on 16 vCPUs, summing to 39 min.", "r²SCAN relaxation, 5 runs (spin-polarised): from 32 s (16 atoms, 256 k-points, 5 steps) to 99 s (32 atoms, 128 k-points, 7 steps) on 16 vCPUs (AMD EPYC), summing to 5.9 min.", "r²SCAN single point with band energies (16 atoms, 1,296 k-points, bands at 223 k-points, spin-polarised): 2.1 min on 16 vCPUs (AMD EPYC).", "Together these used 13 vCPU-hours."]}}